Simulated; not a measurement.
{"formula": "Ba4RhAuCl2", "space_group": "P2/m", "property": "relaxed structure and formation energy", "method": {"name": "r²SCAN+rVV10", "program": "dft"}, "notes": ["A learned potential took the relaxation's first steps, and DFT finished it. No distortion of lower symmetry was looked for, except any that an order of spins or orbitals brings, so the crystal may be unstable against one.", "The values with spin–orbit coupling rest on a further run, with no atom moved and the spins started along c. All the others leave it out.", "The hull is built from a list of measured and predicted phases of these elements, in the same method. Most of those were relaxed by a learned potential and then loosely by DFT, which in a few left the potential's cell as it was.", "In our tests the cohesive energies of 22 transition metals missed by 0.4 eV per atom on average, and a compound carries its elements' errors in proportion.", "The states at the Fermi level are averaged over about 0.1 eV.", "A label such as Ba1 counts that element's sites, in the structure's order.", "The formation energy is relative to bcc Ba, fcc Rh, fcc Au and Cl₂ molecules.", "Our list of phases has no other structure of this formula, so none was compared."], "caution": "Some of these results are doubtful; see the notes after them.", "structure": {"cell": {"a": 7.716, "b": 4.459, "c": 8.313, "beta": 107.85}, "sites": [["Ba", "2m", 0.2401, 0, 0.7701], ["Ba", "2n", 0.2303, 0.5, 0.2263], ["Rh", "1a", 0, 0, 0], ["Au", "1e", 0.5, 0.5, 0], ["Cl", "1f", 0, 0.5, 0.5], ["Cl", "1g", 0.5, 0, 0.5]], "relaxed_in": "r²SCAN+rVV10", "before_relaxation": {"source": "a calculated one from the Alexandria database", "space_group": "P2/m", "cell": {"a": 7.908, "b": 4.544, "c": 8.485, "beta": 107.61}, "sites": [["Ba", "2m", 0.2402, 0, 0.772], ["Ba", "2n", 0.2286, 0.5, 0.2239], ["Rh", "1a", 0, 0, 0], ["Au", "1e", 0.5, 0.5, 0], ["Cl", "1f", 0, 0.5, 0.5], ["Cl", "1g", 0.5, 0, 0.5]]}}, "values": {"formation_energy_eV_per_atom": -1.362, "energy_above_hull_meV_per_atom": 42, "cohesive_energy_eV_per_atom": 4.01, "band_gap_eV": 0.0, "states_at_fermi_level_per_eV_per_atom": 0.62, "unenhanced_sommerfeld_coefficient_mJ_per_K2_per_mol_of_atoms": 1.45, "density_g_per_cm3": 5.61, "volume_Å3_per_atom": 34.03, "magnetic_order": "ferromagnetic", "kind_of_order_is_decided_in_this_method": false, "net_moment_μB_per_formula_unit": 0.25, "formation_energy_with_spin_orbit_eV_per_atom": -1.36, "band_gap_with_spin_orbit_eV": 0.0, "dimensions_of_bonding": 3, "is_polar": false, "nearest_neighbours_Å": {"Ba–Rh": 3.04, "Ba–Au": 3.2, "Ba–Cl": 3.29}, "neighbours": {"Ba1": "1 Rh at 3.04 Å, 2 Au at 3.21 Å and 3 Cl (2 at 3.30 and 1 at 3.44 Å)", "Ba2": "2 Rh at 3.10 Å, 1 Au at 3.20 Å and 3 Cl (1 at 3.29 and 2 at 3.40 Å)", "Rh": "6 Ba (2 at 3.04 and 4 at 3.10 Å) [octahedron]", "Au": "6 Ba (2 at 3.20 and 4 at 3.21 Å) [octahedron]", "Cl1": "6 Ba (2 at 3.29 and 4 at 3.30 Å) [ClBa₆ octahedron, angles 81 to 99°]", "Cl2": "6 Ba (4 at 3.40 and 2 at 3.44 Å) [ClBa₆ octahedron, angles 82 to 98°]"}, "lowest_mixture_of_other_formulas": [{"formula": "Ba5RhAu2", "space_group": "Pbam", "share_of_atoms": 0.444, "formation_energy_eV_per_atom": -0.487, "structure_is_by_analogy": true}, {"formula": "BaCl2", "space_group": "Pnma", "share_of_atoms": 0.375, "formation_energy_eV_per_atom": -3.03, "structure_is_from": "the Materials Project"}, {"formula": "Ba5Rh2Au", "space_group": "I4/mcm", "share_of_atoms": 0.111, "formation_energy_eV_per_atom": -0.343, "structure_is_from": "Alexandria"}, {"formula": "Ba2Rh3", "space_group": "Cmce", "share_of_atoms": 0.069, "formation_energy_eV_per_atom": -0.186, "structure_is_from": "OQMD"}], "energy_above_that_mixture_meV_per_atom": 42}, "notes_on_the_results": {"notes": ["Through its 3 Cl, each Ba shares edges with 3 Ba, and corners with 9 Ba (Ba–Cl–Ba 81 to 180°). That count leaves out Rh and Au.", "The magnetic order is undecided, since no order with opposed spins was tried. DFT often gives a metal weak moments that the real one lacks, so this one's may not be real.", "Its states at the Fermi level have no value with spin–orbit coupling, since the ground state and the further runs with it and without it don't all have the same net moment, which may or may not be the coupling's doing."], "on_the_method": {"known_error": "On compounds with a large volume per atom in our tests, it missed measured formation enthalpies by 0.06 eV per atom and volumes by 1.7% on average. Its competing phases and elements may have used any of our builds. Put on one zero, their energies agreed within 0.13 meV per atom in nine of ten, but about one magnetic run in fifty ended in another state."}}, "run_times": {"relaxation_and_ground_state": ["The learned potential PET-MAD, first guess at the structure, which DFT may not use (8 atoms): 13 s on 4 vCPUs (AMD EPYC).", "r²SCAN+rVV10 single point, 2 runs (8 atoms): 18 s (120 k-points, light settings) and 22 s (32 k-points, spin-polarised) on 4 vCPUs (Intel Xeon).", "r²SCAN+rVV10 single point, 4 runs (8 atoms, spin-polarised): from 11 s (120 k-points, light settings) to 62 s (336 k-points) on 16 vCPUs (Intel Xeon), summing to 2.4 min.", "r²SCAN+rVV10 relaxation (8 atoms, 128 k-points, spin-polarised, 5 steps): 34 s on 16 vCPUs (Intel Xeon).", "r²SCAN+rVV10 single point with band energies (8 atoms, 336 k-points, bands at 251 k-points, spin-polarised): 59 s on 16 vCPUs (Intel Xeon).", "r²SCAN+rVV10 single point with density of states (8 atoms, 72 k-points, 576-point k-mesh for the density of states, spin-polarised): 21 s on 16 vCPUs (Intel Xeon).", "r²SCAN+rVV10+SOC single point with density of states (8 atoms, 72 k-points, 576-point k-mesh for the density of states): 69 s on 16 vCPUs (Intel Xeon).", "Together these used 90 vCPU-minutes."]}}